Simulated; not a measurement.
{"formula": "SrAu4Sn", "space_group": "C2/m", "property": "Bader charges", "method": {"name": "r²SCAN, with Bader's analysis of the density", "program": "our DFT code", "known_error": "In our tests on over 100 crystals, our DFT code's and VASP's mean charges of an element differed by 0.01 e in the median, and by about 0.3 e at most, in perchlorates, where our DFT code's match a calculation with all the electrons."}, "notes": ["Sites are numbered by element in the order of the structure's list, and are given only where an element's atoms differ by 0.05 e or more.", "A Bader charge is not an oxidation state: in a salt it's usually smaller, and in an alloy it also counts how the atoms share the space.", "Our own script averages the atoms' charges, and gives any maximum of the density on a bond between two like atoms of a non-metal or metalloid to those atoms.", "Electrons between the atoms, as in an electride, count as an atom's unless the density has a maximum there.", "The values leave out spin–orbit coupling."], "structure": {"cell": {"a": 10.696, "b": 7.837, "c": 6.885, "beta": 106.78}, "sites": [["Sr", "4i", 0.1619, 0, 0.7641], ["Au", "4g", 0, 0.25, 0], ["Au", "4i", 0.1519, 0, 0.2552], ["Au", "8j", 0.1212, 0.3093, 0.4269], ["Sn", "4i", 0.4023, 0, 0.2214]], "relaxed_in": "r²SCAN", "starting_structure": "a calculated one from the Alexandria database"}, "values": {"mean_charges_e": {"Sr": 1.49, "Au": -0.51, "Sn": 0.54}, "charges_of_unlike_sites_e": {"Au1": -0.55, "Au2": -0.46, "Au3": -0.51}, "mean_basin_volumes_Å3": {"Sr": 19.5, "Au": 24.0, "Sn": 22.6}}, "ground_state": {"method": "r²SCAN", "program": "our DFT code", "energy_above_hull_meV_per_atom": 60, "magnetic_order": "none"}, "run_times": {"this_property": ["Our DFT code, r²SCAN single point with Bader charges (12 atoms, 384 k-points): 37 s on 16 vCPUs (Intel Xeon)."]}}